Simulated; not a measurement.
{"formula": "Mn5Ga2Al", "space_group": "I4/mmm", "property": "plasma frequency and Fermi velocity", "method": {"name": "r²SCAN", "program": "The DFT code and BoltzTraP2 26.3.1", "known_error": "In our tests on 28 metals, its plasma frequencies missed the measured ones by 13% in the median and were mostly too high, most of all in the magnets Fe and FeSn, at 1.7 and 2.6 times the measured."}, "notes": ["BoltzTraP2 interpolated the bands from 598 irreducible k-points. The sums over the Fermi surface are at 300 K, without spin–orbit coupling. The plasma frequency is Drude's, unscreened. All electrons are taken to have one mean free path λ, which isn't calculated. Correlations that make electrons heavier are left out.", "These are the figures of the magnetic order that is given, and can change much with that order.", "The remaining notes are on the crystal's structure and ground state.", "r²SCAN can give a metal moments that are too large, or that the real one lacks, and can choose the wrong order.", "r²SCAN's large moments on Mn made several metals' volumes over 5% too large in our tests."], "values": {"plasma_frequency_eV": 2.66, "rms_fermi_velocity_1e5_m_per_s": 2.76, "resistivity_times_mean_free_path_1e-16_ohm_m2": 21.7, "lowest_plasma_frequency_eV": 2.3, "highest_plasma_frequency_eV": 3.27, "resistivity_times_mean_free_path_along_best_axis_1e-16_ohm_m2": 17.6, "resistivity_times_mean_free_path_along_worst_axis_1e-16_ohm_m2": 24.6}, "structure": {"cell": {"a": 3.949, "c": 14.4}, "sites": [["Mn", "2a", 0, 0, 0], ["Mn", "8g", 0, 0.5, 0.1267], ["Ga", "4e", 0, 0, 0.2493], ["Al", "2b", 0, 0, 0.5]], "relaxed_in": "r²SCAN", "starting_structure": "a calculated one from the Alexandria database"}, "ground_state": {"method": "r²SCAN", "program": "dft", "energy_above_hull_meV_per_atom": 29, "magnetic_order": "antiferromagnetic"}, "notes_on_the_results": {"notes": ["The plasma frequency is 2.30 eV in the ab plane and 3.27 along c, with a root mean square of 2.66. On their own k-mesh, these sums have 0.50 states per eV and atom at the Fermi level.", "The resistivity times λ is 24.6 × 10⁻¹⁶ Ω m² in the ab plane and 17.6 along c, with a harmonic mean of 21.7."]}, "run_times": {"this_property": ["r²SCAN single point with band energies, 8 runs (16 atoms, 392 k-points, spin-polarised): from 19 s (bands at 45 k-points) to 56 s (bands at 320 k-points) on 16 vCPUs (AMD EPYC), summing to 5.5 min.", "BoltzTraP2, band interpolation and Boltzmann transport, 4 runs (16 atoms, 28 bands): from 6 s (45 irreducible k-points) to 14 s (598 irreducible k-points) on 4 vCPUs (AMD EPYC), summing to 36 s.", "Together these used 90 vCPU-minutes."]}}